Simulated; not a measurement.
{"formula": "(NH3OH)Cl", "space_group": "P2_1/c", "property": "relaxed structure and formation energy", "method": {"name": "r²SCAN+rVV10", "program": "dft", "known_error": "On molecular and organic crystals with hydrogen in our tests, none with a Hubbard U, it put 14 formation energies 0.1 eV per atom below their measured enthalpies, and made volumes 5% too small, on average. Its competing phases and elements may have used any of our builds. Put on one zero, their energies agreed within 0.13 meV per atom in nine of ten, but about one magnetic run in fifty ended in another state."}, "notes": ["A learned potential took the relaxation's first steps, and DFT finished it. No distortion of lower symmetry was looked for, except any that an order of spins or orbitals brings, so the crystal may be unstable against one.", "The hull is built from a list of measured and predicted phases of these elements, in the same method. Most of those were relaxed by a learned potential and then loosely by DFT, which in a few left the potential's cell as it was.", "The formation energy leaves out zero-point energy, which matters with so much hydrogen, and in our tests those of compounds rich in N–H bonds lay 0.06 to 0.19 eV per atom below their measured enthalpies.", "The cohesive energy is relative to free atoms, and not to free molecules.", "A label such as H1 counts that element's sites, in the structure's order.", "Our list of phases has no other structure of this formula, so none was compared.", "In a crystal of molecules, the gap in r²SCAN+rVV10 was typically 35 to 45% narrower than by G₀W₀ in our tests."], "structure": {"cell": {"a": 6.815, "b": 5.906, "c": 7.595, "beta": 121.03}, "sites": [["N", "4e", 0.2225, 0.1646, 0.2761], ["H", "4e", 0.0774, 0.1771, 0.131], ["H", "4e", 0.2127, 0.0256, 0.3546], ["H", "4e", 0.2605, 0.0168, 0.8226], ["H", "4e", 0.3701, 0.1526, 0.2689], ["Cl", "4e", 0.261, 0.6895, 0.1076], ["O", "4e", 0.2365, 0.1456, 0.894]], "relaxed_in": "r²SCAN+rVV10", "before_relaxation": {"source": "a measured one from the Crystallography Open Database", "space_group": "P2_1/c", "cell": {"a": 6.95, "b": 5.95, "c": 7.7, "beta": 120.8}, "sites": [["N", "4e", 0.2257, 0.1664, 0.2748], ["H", "4e", 0.0897, 0.1747, 0.1326], ["H", "4e", 0.211, 0.0273, 0.3417], ["H", "4e", 0.2667, 0.0171, 0.8286], ["H", "4e", 0.369, 0.1574, 0.2679], ["Cl", "4e", 0.2586, 0.6881, 0.1028], ["O", "4e", 0.235, 0.1508, 0.888]]}}, "values": {"formation_energy_eV_per_atom": -0.593, "energy_above_hull_meV_per_atom": 230, "cohesive_energy_eV_per_atom": 3.21, "band_gap_eV": 6.1, "gap_is_direct": false, "least_direct_gap_eV": 6.27, "density_g_per_cm3": 1.76, "volume_Å3_per_atom": 9.36, "magnetic_order": "none", "dimensions_of_bonding": 0, "is_polar": false, "nearest_neighbours_Å": {"H–O": 1.0, "N–H": 1.04, "H–Cl": 2.04}, "neighbours": {"N": "3 H at 1.04 Å and 1 O at 1.41 Å", "H1, H2 and H4": "1 N at 1.04 Å, facing 1 Cl at 2.18 to 2.22 Å (N–H···Cl 154 to 160°)", "H3": "1 O at 1.00 Å, facing 1 Cl at 2.04 Å (O–H···Cl 164°)", "Cl": "1 H at 2.04 Å", "O": "1 H at 1.00 Å and 1 N at 1.41 Å"}, "lowest_mixture_of_other_formulas": [{"formula": "(H3O)Cl", "space_group": "R3m", "share_of_atoms": 0.357, "formation_energy_eV_per_atom": -0.969, "structure_is_from": "the Materials Project"}, {"formula": "NH4Cl", "space_group": "P-43m", "share_of_atoms": 0.286, "formation_energy_eV_per_atom": -0.706, "structure_is_from": "the Materials Project"}, {"formula": "(H3O)Cl·2H2O", "space_group": "Cc", "share_of_atoms": 0.262, "formation_energy_eV_per_atom": -1.036, "structure_is_from": "the Materials Project"}, {"formula": "N2", "space_group": "P4_2/mnm", "share_of_atoms": 0.095, "formation_energy_eV_per_atom": -0.047, "structure_is_from": "the Materials Project"}], "energy_above_that_mixture_meV_per_atom": 230}, "measured": ["Measured at an unlisted temperature: a = 6.950 Å, b = 5.950 Å, c = 7.700 Å and β = 120.80° (Padmanabhan et al., Acta Crystallographica 22, 928, 1967; COD 2310458). The relaxed volume is 4.2% smaller. In the measured cell, the relaxed fractional coordinates put every atom within 0.10 Å of its measured place.", "Measured: density 1.68 g/cm³ (monoclinic, 293 K).", "Measured: density 1.67 g/cm³ (solid, 290 K).", "Measured: formation enthalpy -74 kcal/mol (solid, 298 K).", "Measured: formation enthalpy -75.9 kcal/mol (solid, 298 K).", "Measured: formation enthalpy -317.6 kJ/mol (solid).", "Measured: volume 9.60 Å³/atom (100 K, diffraction).", "Measured: volume 9.77 Å³/atom (diffraction)."], "notes_on_the_results": {"notes": ["The strongest bonds, judged by their lengths, form separate NH₃OH groups and single Cl atoms, and the shortest contact between those is H–Cl at 2.04 Å. Between atoms other than H it is N–O at 2.95 Å.", "The formation energy is relative to N₂ molecules, H₂ molecules, Cl₂ molecules and O₂ molecules.", "The relaxed crystal is itself among the listed phases, one from the Materials Project, and the Materials Project or the COD lists a sample in its space group.", "No moments survive from a start with parallel spins.", "The band gap is indirect, from the zone-boundary point k = (0.5, 0, 0) to a point near k = (0, 0.24, 0). The least direct gap lies at a point near k = (0, 0.28, 0). Here k is in the reciprocal axes of the conventional cell."]}, "run_times": {"relaxation_and_ground_state": ["r²SCAN+rVV10 single point (28 atoms, 36 k-points, spin-polarised): 6 s on 16 vCPUs (Intel Xeon).", "r²SCAN+rVV10 relaxation, 2 runs (28 atoms): 11 s (36 k-points, 9 steps) and 11 s (150 k-points, 2 steps) on 16 vCPUs.", "r²SCAN+rVV10 single point with band energies, 3 runs (28 atoms, 36 k-points): from 3 s (bands at 10 k-points) to 8 s (bands at 96 k-points) on 16 vCPUs, summing to 18 s.", "Together these used 12 vCPU-minutes."]}}